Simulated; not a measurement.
{"material": "amorphous Ti₀.₈Hf₀.₂O₂ on monolayer MoS₂", "family": "amorphous insulators on monolayer channels", "design": {"channel": "MoS2", "host": "Ti", "guest": "Hf", "share": 0.2, "nitrogen": 0}, "what": "one cell of amorphous Ti₀.₈Hf₀.₂O₂", "formula": "Hf7Ti28O70", "method": "Quenched from the melt with the learned potential PET-MAD, which also gave the vibrations, and relaxed with its cell in r²SCAN (our DFT code). The gap with vibrations is from one snapshot, so its difference from the gap at rest is noisy. A gap is at Γ. It passes over one filled level for every 20 anions, and up to as many empty ones that are spread over fewer than ten atoms. Our DFT code is version 0.2.0, and VASP is version 6.6.1, in our patched build r10. PET-MAD gives forces in two ways, as the gradient of its energy and by a quicker direct prediction, which needn't agree with it. This cell was quenched with the gradient, and the glasses in the method's own check against measurements with the direct forces. The optical permittivity is from r²SCAN in VASP.", "check_against_measurements": {"summary": "This method failed its check, against 20 barriers for holes by photoemission on MoS₂ and WS₂ of one or more layers. A change of insulator was 1.31 eV off (root mean square), where 0.5 was allowed and predicting no change gives 1.28. The values were 1.0 eV off, and the worst, one each of TiO₂ and ZnO, 2.5 eV. Three changes of channel on silica were 0.95 eV off, against 0.57. Six conduction edges by internal photoemission were from 0.4 eV too low to 1.4 eV too high. These figures are from before hydrogen was tethered to the anions in the melt. The channel's gap, which the barrier for electrons subtracts, is unchecked, as are the density, the permittivity and the bonds.", "properties": {}}, "caveats": ["By our own rule, a cell is partly crystallised if its cations' strongest Bragg peak is over half a perfect crystal's. Glassy ones have 0.15 to 0.4 of it, and some lie between.", "The hybrid's gaps of these glasses can miss those of real films by about 2 eV either way. Silica's is 9.9 eV against a measured 8.9 (Afanas'ev and Stesmans, 2000)."], "quench_ps": 14.1, "partly_crystallised": false, "density_g_cm3": 4.276, "optical_permittivity_zz": 4.386, "gap_ev": {"r2scan": 3.332, "hse06": 4.52, "dielectric_dependent_pbe0": 5.075, "dielectric_dependent_pbe0_with_vibrations": 4.728}, "cations": {"Hf": {"anions_around": 6.286, "median_bond_angstrom": 2.088}, "Ti": {"anions_around": 5.25, "median_bond_angstrom": 1.909}}, "largest_force_left_ev_angstrom": 0.053, "structure_from_learned_potential": {"lattice_angstrom": [[11.304, 0.0, 0.0], [0.0, 11.304, 0.0], [0.0, 0.0, 11.304]], "sites_fractional": [["Ti", 0.2674, 0.0782, 0.7533], ["O", 0.8995, 0.3431, 0.9423], ["Ti", 0.093, 0.9771, 0.9085], ["Ti", 0.4594, 0.9715, 0.5819], ["Hf", 0.0634, 0.5718, 0.6383], ["O", 0.1144, 0.0756, 0.039], ["O", 0.527, 0.8117, 0.9884], ["Ti", 0.2545, 0.772, 0.7132], ["Ti", 0.7186, 0.7516, 0.3369], ["O", 0.1949, 0.6841, 0.5759], ["Ti", 0.1917, 0.4305, 0.0729], ["O", 0.7467, 0.3781, 0.3865], ["O", 0.5371, 0.9382, 0.2045], ["O", 0.769, 0.8367, 0.7098], ["O", 0.1147, 0.1181, 0.7849], ["O", 0.9934, 0.3221, 0.3418], ["O", 0.9852, 0.4863, 0.4878], ["Ti", 0.8757, 0.3872, 0.7885], ["O", 0.6247, 0.3514, 0.6031], ["O", 0.2266, 0.2564, 0.1669], ["O", 0.7416, 0.0799, 0.8335], ["Ti", 0.2824, 0.6393, 0.2499], ["O", 0.4298, 0.4077, 0.6883], ["Hf", 0.7468, 0.7069, 0.005], ["Hf", 0.4022, 0.3544, 0.8642], ["O", 0.282, 0.0101, 0.9075], ["Ti", 0.7994, 0.735, 0.5867], ["O", 0.3159, 0.0411, 0.597], ["O", 0.3445, 0.2151, 0.7449], ["O", 0.3335, 0.7255, 0.1291], ["O", 0.914, 0.2684, 0.685], ["O", 0.5317, 0.0329, 0.9623], ["O", 0.5022, 0.3748, 0.027], ["O", 0.5315, 0.9151, 0.7411], ["Hf", 0.8335, 0.1644, 0.003], ["O", 0.2967, 0.9198, 0.3585], ["O", 0.9063, 0.5033, 0.2035], ["Ti", 0.1832, 0.0503, 0.4208], ["Hf", 0.5434, 0.1955, 0.0528], ["O", 0.3155, 0.1372, 0.3642], ["O", 0.9414, 0.0499, 0.914], ["O", 0.3289, 0.9893, 0.1357], ["Ti", 0.4711, 0.6804, 0.5109], ["Ti", 0.0991, 0.345, 0.4891], ["O", 0.1192, 0.9098, 0.4845], ["Ti", 0.5292, 0.7644, 0.812], ["O", 0.9187, 0.0105, 0.6761], ["O", 0.7185, 0.5975, 0.6269], ["Ti", 0.6297, 0.9308, 0.0764], ["O", 0.9475, 0.7008, 0.6002], ["O", 0.4999, 0.6612, 0.6827], ["O", 0.6984, 0.2834, 0.0142], ["O", 0.3696, 0.2076, 0.9837], ["Ti", 0.2169, 0.7937, 0.4412], ["Ti", 0.8438, 0.9344, 0.8129], ["O", 0.785, 0.6112, 0.3683], ["O", 0.7195, 0.4276, 0.7984], ["O", 0.0988, 0.5667, 0.0359], ["O", 0.2833, 0.4802, 0.2022], ["O", 0.9152, 0.6579, 0.9897], ["Ti", 0.0668, 0.7101, 0.9293], ["O", 0.0974, 0.171, 0.5294], ["O", 0.3615, 0.6688, 0.3879], ["O", 0.7013, 0.0774, 0.0945], ["Ti", 0.6437, 0.4294, 0.9531], ["Ti", 0.2652, 0.1206, 0.0678], ["O", 0.5078, 0.9937, 0.4347], ["O", 0.7592, 0.8805, 0.9568], ["O", 0.184, 0.9045, 0.7422], ["O", 0.542, 0.1086, 0.6444], ["O", 0.6585, 0.6816, 0.8573], ["Ti", 0.4855, 0.2696, 0.623], ["O", 0.5838, 0.7531, 0.4339], ["Ti", 0.5953, 0.5056, 0.6874], ["Hf", 0.3513, 0.8546, 0.0127], ["O", 0.912, 0.1802, 0.154], ["Ti", 0.0441, 0.2301, 0.2206], ["O", 0.1607, 0.8276, 0.9899], ["Ti", 0.0022, 0.1377, 0.6631], ["O", 0.5062, 0.4129, 0.2927], ["O", 0.3712, 0.8163, 0.5783], ["O", 0.2513, 0.414, 0.9298], ["Ti", 0.5865, 0.078, 0.8069], ["O", 0.4643, 0.2816, 0.463], ["O", 0.5508, 0.2331, 0.8395], ["Ti", 0.4211, 0.0168, 0.2966], ["O", 0.3596, 0.7677, 0.8448], ["O", 0.7111, 0.7831, 0.1661], ["O", 0.1417, 0.4114, 0.6264], ["O", 0.1428, 0.6645, 0.7925], ["O", 0.2293, 0.3626, 0.4071], ["O", 0.7401, 0.5257, 0.0383], ["O", 0.5319, 0.5287, 0.5078], ["Hf", 0.3601, 0.3071, 0.3006], ["O", 0.4672, 0.1744, 0.2116], ["O", 0.9598, 0.5167, 0.7749], ["Ti", 0.8738, 0.4681, 0.3633], ["O", 0.9832, 0.8432, 0.8629], ["O", 0.0476, 0.3633, 0.1003], ["O", 0.1539, 0.7102, 0.3148], ["Ti", 0.5878, 0.3982, 0.4263], ["O", 0.525, 0.4951, 0.8525], ["O", 0.0928, 0.0935, 0.3008], ["Ti", 0.9367, 0.4896, 0.0548], ["O", 0.798, 0.8305, 0.4432]]}, "structure_after_r2scan": {"lattice_angstrom": [[11.696, 0.112, 0.044], [0.112, 11.115, 0.124], [0.044, 0.124, 11.083]], "sites_fractional": [["Ti", 0.264, 0.0874, 0.7513], ["O", 0.8934, 0.3351, 0.9429], ["Ti", 0.0897, 0.9838, 0.9095], ["Ti", 0.4556, 0.9675, 0.5873], ["Hf", 0.0614, 0.5711, 0.6426], ["O", 0.1168, 0.086, 0.0366], ["O", 0.5179, 0.8167, 0.9878], ["Ti", 0.2498, 0.7705, 0.7174], ["Ti", 0.7145, 0.7473, 0.338], ["O", 0.1927, 0.6803, 0.5803], ["Ti", 0.1917, 0.4287, 0.0733], ["O", 0.7477, 0.3723, 0.3847], ["O", 0.5313, 0.936, 0.2048], ["O", 0.7756, 0.8393, 0.716], ["O", 0.1117, 0.124, 0.7845], ["O", 0.9967, 0.3171, 0.3388], ["O", 0.9833, 0.4856, 0.4872], ["Ti", 0.8724, 0.3842, 0.7868], ["O", 0.623, 0.3466, 0.6015], ["O", 0.2272, 0.2593, 0.1653], ["O", 0.7416, 0.0847, 0.8307], ["Ti", 0.2841, 0.6346, 0.252], ["O", 0.4301, 0.4163, 0.6834], ["Hf", 0.7553, 0.7041, 0.0064], ["Hf", 0.4059, 0.363, 0.8644], ["O", 0.2832, 0.0164, 0.9059], ["Ti", 0.8046, 0.7369, 0.5921], ["O", 0.3161, 0.0411, 0.5997], ["O", 0.342, 0.2226, 0.747], ["O", 0.3345, 0.7229, 0.1291], ["O", 0.9147, 0.2718, 0.6759], ["O", 0.5366, 0.0375, 0.96], ["O", 0.5045, 0.3795, 0.0255], ["O", 0.5328, 0.9095, 0.7434], ["Hf", 0.826, 0.1611, 0.0092], ["O", 0.2983, 0.9163, 0.3593], ["O", 0.9084, 0.4972, 0.2013], ["Ti", 0.1858, 0.0488, 0.4197], ["Hf", 0.5426, 0.1975, 0.0554], ["O", 0.3139, 0.138, 0.3652], ["O", 0.9394, 0.0547, 0.9192], ["O", 0.3281, 0.9916, 0.135], ["Ti", 0.4721, 0.6796, 0.5083], ["Ti", 0.1003, 0.3475, 0.4856], ["O", 0.1245, 0.9089, 0.4887], ["Ti", 0.5276, 0.7585, 0.8183], ["O", 0.9237, 0.0112, 0.6765], ["O", 0.724, 0.5976, 0.6255], ["Ti", 0.6259, 0.9277, 0.0784], ["O", 0.9497, 0.7029, 0.6001], ["O", 0.5116, 0.6636, 0.677], ["O", 0.693, 0.2822, 0.0123], ["O", 0.3756, 0.2122, 0.9857], ["Ti", 0.2196, 0.7898, 0.4438], ["Ti", 0.8454, 0.9395, 0.8165], ["O", 0.7849, 0.6062, 0.3652], ["O", 0.7197, 0.4255, 0.7964], ["O", 0.0986, 0.5675, 0.0418], ["O", 0.2867, 0.4761, 0.1995], ["O", 0.9183, 0.6564, 0.9906], ["Ti", 0.0678, 0.7138, 0.9372], ["O", 0.1017, 0.1702, 0.5266], ["O", 0.3597, 0.662, 0.3915], ["O", 0.695, 0.0744, 0.1014], ["Ti", 0.6442, 0.4338, 0.952], ["Ti", 0.2662, 0.1251, 0.0637], ["O", 0.502, 0.991, 0.4373], ["O", 0.7589, 0.8826, 0.9597], ["O", 0.1811, 0.9067, 0.7467], ["O", 0.534, 0.1061, 0.6433], ["O", 0.6594, 0.6834, 0.8642], ["Ti", 0.4842, 0.2739, 0.6249], ["O", 0.5768, 0.7537, 0.4225], ["Ti", 0.6024, 0.5059, 0.6814], ["Hf", 0.347, 0.8549, 0.0104], ["O", 0.9097, 0.1755, 0.1576], ["Ti", 0.0427, 0.2238, 0.2133], ["O", 0.1608, 0.8332, 0.9928], ["Ti", 0.0038, 0.1393, 0.6597], ["O", 0.5072, 0.4124, 0.2868], ["O", 0.3654, 0.8116, 0.5808], ["O", 0.2573, 0.4231, 0.9302], ["Ti", 0.5895, 0.0806, 0.8043], ["O", 0.4616, 0.2847, 0.462], ["O", 0.5482, 0.2377, 0.8311], ["Ti", 0.4183, 0.0165, 0.2978], ["O", 0.3581, 0.7619, 0.8441], ["O", 0.7061, 0.78, 0.1658], ["O", 0.1367, 0.4074, 0.6288], ["O", 0.1381, 0.6637, 0.7983], ["O", 0.2285, 0.3689, 0.4062], ["O", 0.7459, 0.5211, 0.0372], ["O", 0.5426, 0.5294, 0.5001], ["Hf", 0.3602, 0.3107, 0.3012], ["O", 0.4665, 0.1751, 0.2162], ["O", 0.9574, 0.5129, 0.7799], ["Ti", 0.8737, 0.4603, 0.3642], ["O", 0.9838, 0.8481, 0.8707], ["O", 0.05, 0.3564, 0.0893], ["O", 0.1589, 0.7075, 0.3159], ["Ti", 0.5903, 0.3934, 0.4194], ["O", 0.5293, 0.5013, 0.8467], ["O", 0.099, 0.0869, 0.2949], ["Ti", 0.9393, 0.4842, 0.0502], ["O", 0.7878, 0.829, 0.4463]]}, "run_times": ["r²SCAN and HSE06 on the channel in our DFT code, 2 runs (3 to 12 atoms): 8 to 30 s each on 16 vCPUs (AMD EPYC, Intel Xeon).", "melt and quench of the film with PET-MAD, 16 runs (132 atoms): 1,575 to 3,360 s each on 4 vCPUs (AMD EPYC).", "relaxation of the sheet on the film with PET-MAD and D3, 16 runs (168 atoms): 433 to 799 s each on 4 vCPUs (AMD EPYC).", "r²SCAN+rVV10 relaxation of the stack in our DFT code, 16 runs (168 atoms): 80 to 182 s each on 16 vCPUs (AMD EPYC, Intel Xeon).", "melt, quench and vibrations of the glass with PET-MAD, on its energy's gradient, 6 runs (105 atoms): 3,963 to 4,126 s each on 4 vCPUs (AMD EPYC).", "r²SCAN relaxation of the glass in our DFT code, 6 runs (105 atoms): 159 to 551 s each on 16 vCPUs (AMD EPYC, Intel Xeon).", "levels of the glass in our DFT code, once with HSE06 and twice with dielectric-dependent PBE0, 6 runs (105 atoms): 315 to 553 s each on 16 vCPUs (AMD EPYC, Intel Xeon)."]}